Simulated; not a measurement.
{"series": "Films of Cu (fcc) with diffuse faces", "what_changes": "the face and the current's direction", "about": "These values are gathered from the members' own records, and the series may have further members that aren't given here. A pair of members is compared in the methods that have both. The methods disagree on it if two put it in opposite orders, each by more than any stated margin, and it's otherwise too close to tell if one is within that margin. Signs are counted likewise. A percentage is null where the mean size is within the margin. Agreement between methods doesn't show that they're right.", "quantities": [{"quantity": "the resistivity at 10 nm and 295 K, in µΩ cm", "methods_and_checks": ["Plane-wave PAW DFT, on perfect crystals, each at its functional's own 0 K lattice. Each film or square line is a flawless single crystal at 295 K, with the bulk's bands, and with walls that are assumed to scatter every electron diffusely. Grain boundaries, liners, surface states and confinement are left out, so the narrowest widths only show that model's limit. It's solved in the relaxation-time approximation, in which each state takes the transport time of the nearest patch of the Fermi surface in the bulk's full Boltzmann solution for scattering by phonons. A mean is over 192 evenly spread orientations, as for long grains in series. This model passed its lab check on elemental metals' films. With diffuse faces the main method differed from 16 measured rises in resistivity of thin single-crystal films, of 6 elemental metals and nearly all from one laboratory, by 39% on average (12 too low), where our limit for passing is 50%, and gave about half of the one magnet's. It differed from 12 less certain values by a factor of 1.5 on average. An earlier study of this model missed a stricter limit on more films. Lines are unchecked. No compound has a firm check. The indices count a conventional cell whose a, b and c are 3.58, 3.58 and 3.58 Å."], "members": [{"member": "(001), with the current along [110]", "r²SCAN": 3.75, "PBEsol": 3.71, "RPBE": 4.1}, {"member": "(001), with the current at right angles to [110]", "r²SCAN": 3.75, "PBEsol": 3.71, "RPBE": 4.1}, {"member": "(110), with the current along [1-10]", "r²SCAN": 4.99, "PBEsol": 4.87, "RPBE": 5.44}, {"member": "(110), with the current at right angles to [1-10]", "r²SCAN": 5.59, "PBEsol": 5.54, "RPBE": 6.0}, {"member": "(111), with the current along [10-1]", "r²SCAN": 4.06, "PBEsol": 3.95, "RPBE": 4.44}, {"member": "(111), with the current at right angles to [10-1]", "r²SCAN": 4.06, "PBEsol": 3.95, "RPBE": 4.44}], "agreement": {"margin": 0.05, "PBEsol against r²SCAN": {"on_each_member's_sign": {"agree": 6, "disagree": 0}, "on_each_pair's_order": {"agree": 13, "disagree": 0, "too_close_to_tell": 2}, "mean_difference": -0.0783, "mean_absolute_difference_as_percent_of_the_mean_size": 1.8, "mean_absolute_difference_in_changes_between_members_as_percent_of_their_mean_size": 5.2}, "RPBE against r²SCAN": {"on_each_member's_sign": {"agree": 6, "disagree": 0}, "on_each_pair's_order": {"agree": 13, "disagree": 0, "too_close_to_tell": 2}, "mean_difference": 0.387, "mean_absolute_difference_as_percent_of_the_mean_size": 8.9, "mean_absolute_difference_in_changes_between_members_as_percent_of_their_mean_size": 5.3}}}]}